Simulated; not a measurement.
{"formula": "Zr3Sn", "space_group": "Cmcm", "property": "Mössbauer parameters", "of": {"nucleus": "119Sn"}, "method": {"name": "r²SCAN", "program": "dft", "known_error": "In our tests its isomer shifts missed 27 measured ones by 0.12 mm/s on average, and its splittings were typically a quarter off, and too large for tin(II)."}, "notes": ["The parameters are for atoms at rest. Velocities are for the γ ray of 23.87 keV. The splitting has the sign of eQVzz, for the excited level's tabulated quadrupole moment Q of −132 mb (Stone, IAEA, INDC(NDS)-0833, 2021).", "The isomer shift is against CaSnO₃ or SnO₂, from the density at the nucleus by a straight line that is fitted to the measured shifts of 27 sites. How well it ranks similar crystals hasn't been tested.", "Spin–orbit coupling is left out, which can move the gradients at and beside Sn. In our tests it moved some heavy elements' by next to nothing, and Bi's in Bi₂Se₃ by over half."], "structure": {"cell": {"a": 6.71, "b": 10.292, "c": 5.178}, "sites": [["Zr", "4c", 0, 0.1311, 0.25], ["Zr", "8g", 0.2269, 0.4032, 0.25], ["Sn", "4c", 0, 0.6693, 0.25]], "relaxed_in": "r²SCAN", "starting_structure": "a calculated one from the Open Quantum Materials Database"}, "values": {"sites": {"Sn": {"isomer_shift_mm_per_s": 1.55, "quadrupole_splitting_mm_per_s": 0.2, "Vzz_1e21_V_per_m2": -2.26, "asymmetry": 0.58, "Vzz_axis": "along b"}}}, "ground_state": {"method": "r²SCAN", "program": "dft", "energy_above_hull_meV_per_atom": 25, "magnetic_order": "none"}, "notes_on_the_results": {"notes": ["By Löwdin's projections, Sn's valence shell holds 1.32 s and 3.19 p electrons, of which the p orbital along the axis of Vzz holds 1.06 electrons, and the two across it 1.07 each on average. These counts move charge from anions to cations, so they compare only between sites with like neighbours, and to about 0.03 electron. In our tests an imbalance of under 0.2 electron followed the gradient poorly. In a few test crystals an s electron was worth about +3.6 mm/s of shift, and a p electron −0.4."]}, "run_times": {"this_property": ["r²SCAN single point with electric field gradients, 2 runs (8 atoms): 18 s (2,112 k-points) and 20 s (1,152 k-points) on 16 vCPUs (Intel Xeon).", "r²SCAN single point (8 atoms, 512 k-points): 38 s on 4 vCPUs (Intel Xeon).", "Together these used 13 vCPU-minutes."]}}